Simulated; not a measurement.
{"formula": "CuGa2AsSe2", "space_group": "I-4m2", "property": "point defect", "of": {"defect": "V on Cu's site"}, "method": {"name": "r²SCAN supercell at one k-point, searched from several starting structures in PBEsol, corrected for its size, and set against HSE06's band edges", "program": "VASP 6.6.1, with our DFT code for the band edges and the permittivity, and pydefect 0.10.1 for the correction", "known_error": "Twenty-nine levels of Ti to Cu, nearly all in tetrahedral semiconductors, were 0.2 eV from measured ones on average, but both in gaps of over 3.5 eV were 0.8 too high; formation energies were 0.5 eV off for Schottky and Frenkel pairs, nearly all in halides, and a like calculation of neutral oxygen vacancies was 0.8 eV off."}, "notes": ["Charges from +4 to 0 were calculated, in a supercell of 54 atoms whose images lie 11.9 Å apart. There, at one mean-value k-point, away from Γ, VASP relaxed 24 defect structures with PBEsol, and then, with r²SCAN, the best at each charge that the defect held. A relaxation stops, often at its first step in the second functional, once it is predicted to gain under 4 meV more in the first or 8 meV in the second, and that gain is counted. One that runs out of steps may have up to 50 meV left. The size correction (after Kumagai and Oba) uses a static permittivity of 11.2 to 12.2 by axis, from our DFT code's perturbation theory with r²SCAN. That functional gives this crystal a direct gap of only 0.19 eV, so the permittivity is a rough one, from a coarse k-mesh that avoids the points of high symmetry.", "The remaining notes are on the crystal's structure and ground state.", "r²SCAN puts Cu's and Ag's filled d levels too high, so such a compound's gap is typically 0.6 to 1.1 eV too narrow, and can close."], "caution": "Some of these results are doubtful; see the notes after them.", "structure": {"cell": {"a": 3.963, "c": 16.921}, "sites": [["Cu", "2a", 0, 0, 0], ["Ga", "4e", 0, 0, 0.3337], ["As", "2c", 0, 0.5, 0.25], ["Se", "4f", 0, 0.5, 0.5803]], "relaxed_in": "r²SCAN", "starting_structure": "a calculated one, made by putting other elements into a structure from the Materials Project or the Crystallography Open Database and relaxing it with the learned potential PET-OMat"}, "values": {"host_band_gap_eV": 0.89, "stable_charges": [2, 1, 0], "further_charges_may_be_stable": true, "transition_levels": [{"charges": "+2/+1", "above_valence_band_eV": 0.19, "below_conduction_band_eV": 0.7}, {"charges": "+1/0", "above_valence_band_eV": null, "below_conduction_band_eV": null}], "formation_energy_with_fermi_level_at_valence_band_top_eV": {"+2": 0.49, "+1": 0.68, "0": null}, "formation_energy_with_fermi_level_in_mid_gap_eV": 1.12, "growth_for_these_energies": {"favours_the_defect": "most", "chemical_potentials_from_elements_at_0_K_eV": {"V": -1.23, "Cu": 0.0}, "in_equilibrium_with": ["the phases into which the crystal would decompose, in its place", "elemental Cu", "solid GaAs from the Materials Project", "solid GaSe from the Materials Project", "solid V₃Se₄ from the Materials Project"]}, "unpaired_electrons": {"+2": 2, "+1": 3}, "capture_of_a_carrier": {"charge_before": 2, "captures": "electron", "zero_phonon_line_eV": 0.7, "relaxation_energy_eV": 0.24, "mean_phonon_energy_meV": 19, "huang_rhys_factor": 12.7, "classical_barrier_to_nonradiative_capture_eV": 0.21, "emission_peak_if_radiative_eV": 0.45, "emission_width_at_300_K_eV": 0.27}}, "ground_state": {"method": "r²SCAN", "program": "our DFT code", "energy_above_hull_meV_per_atom": 12, "magnetic_order": "none"}, "notes_on_the_results": {"notes": ["Aligned by the mean electrostatic potential, HSE06's valence-band top lies 0.51 eV below r²SCAN's, and its conduction-band bottom 0.19 eV above r²SCAN's, whose gap is 0.19 eV with the supercell's settings. Unless it is said below, a deep level stays put while those edges move, so its depth changes by that edge's shift.", "The level (+1/0) isn't given: a further electron may well be held like the one before it, but this method can't show how deeply. It isn't known whether the defect can turn negative.", "At a charge of +2, with two unpaired electrons and 84% of the atoms' spin on one V, it has 4 Se at 2.45 Å, where Cu had 4 Se at 2.40 Å. At a charge of +1, with three unpaired electrons and 90% of the atoms' spin on one V, it has 4 Se at 2.49 to 2.52 Å, where Cu had 4 Se at 2.40 Å.", "These energies put the crystal 12 meV per atom above its competing phases of other formulas, which is within the functional's error, so it is taken as level with them, which narrows the chemical potentials' range or fixes them.", "At a charge of +2 the defect can capture an electron from the conduction-band bottom, which frees 0.70 eV. The atoms then move, by 3.6 amu^½ Å in mass-weighted distance, and give 0.24 eV to phonons, so the emission peaks at 0.45 eV. Of that relaxation, 0.03 eV is the correction for the cell's size, mostly for the ions' polarisation beyond it. The motion and its forces are only those within the cell. By the forces that set off that motion, the phonons' mean energy is 19 meV, and so the Huang–Rhys factor is 13. That makes the band 0.16 eV wide at half its height in the cold, and 0.27 eV at 300 K. The two states' parabolas cross 0.21 eV up, which is the classical barrier to capture without light. Any error in HSE06's gap passes into these energies. Stiff modes rule the phonons' mean energy, so the Huang–Rhys factor is a lower bound. This isn't the light of a transition within V's own d or f shells, which wasn't calculated. In our tests in GaN, this method's emission peaks were 0.15 to 0.9 eV too low.", "Where V has a partly filled d or f shell, its levels are less sure, since r²SCAN misplaces such a shell. That near the valence-band top, and at so high a charge, (+2/+1) may not lie in the gap at all, given the error of the correction for the cell's size.", "These further numbers aren't settled. By r²SCAN's own states, at +4, +2, +1 and 0, (+1/0) lies 0.69 eV inside the conduction band. A carrier in a wide orbital is counted from its band edge there, and moves with it from r²SCAN to HSE06. The energy of so spread an electron depends on the cell. At its one k-point, the perfect crystal's lowest empty level lies 1.02 eV above the conduction-band bottom.", "These numbers aren't settled, and are only for information. With the Fermi level at the valence-band top, the formation energy came out at 1.55 eV or less at a charge of 0. A bound isn't a run's energy, but that of the next charge with a weakly bound carrier added.", "The level (+2/+1) lies inside r²SCAN's own valence band, and would leave the gap if it moved with that edge to HSE06's. Only the nearest neighbours are listed, so longer bonds may be left out."]}, "run_times": {"this_property": ["Our DFT code, r²SCAN single point (6 atoms, 64 k-points): 6 s on 4 vCPUs (AMD EPYC).", "Our DFT code, HSE06 single point with band energies, 2 runs (6 atoms, 147 k-points): 45 s (bands at 1 k-point) and 72 s (bands at 3 k-points) on 16 vCPUs (AMD EPYC).", "Our DFT code, HSE06 single point (6 atoms, 147 k-points): 40 s on 16 vCPUs (AMD EPYC).", "Our DFT code, r²SCAN single point with band energies (6 atoms, 144 k-points, bands at 4 k-points): 8 s on 4 vCPUs (AMD EPYC).", "Our DFT code, r²SCAN DFPT permittivity and Born charges with their ground state (6 atoms, 64 k-points): 4.4 min on 4 vCPUs (AMD EPYC).", "Our DFT code, r²SCAN DFPT Γ-point phonons with their ground state (6 atoms, 64 k-points): 14 min on 4 vCPUs (AMD EPYC).", "pydefect, finite-size charge corrections, 23 runs: 2 to 3 s each on 4 vCPUs, summing to 57 s.", "Its runs, timed or not, include those on the perfect crystal, and any on an element, but not those behind its hull of competing phases."]}}